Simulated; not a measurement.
{"formula": "RbPb2Br5", "space_group": "I4/mcm", "property": "relaxed structure and ground state", "method": {"name": "PBE+D3", "program": "dft", "in_general": "The crystal is relaxed with density functional theory in a plane-wave PAW code, using PBE+D3, with spin. That is PBE, a GGA functional, with the D3(BJ) correction for dispersion forces. DFT starts from a learned potential's guess (PET-MAD or PET-OMat) where that lies near the starting structure, and from the starting structure too where the guess goes far. A few collinear magnetic orders are tried wherever a moment survives, and the relaxation keeps the starting symmetry unless such an order lowers it. All this is at 0 K, for perfectly ordered crystals, without zero-point energy, spin–orbit coupling or a Hubbard U.", "caveats": ["Spin–orbit coupling, which is left out, may narrow this gap. In our tests on 186 insulators with lead, pooled over methods from PBE and r²SCAN to hybrids and G₀W₀, it took 0.3 eV off the gap in the median, and up to 1.4."]}, "structure": {"cell": {"a": 8.429, "c": 14.483}, "sites": [["Rb", "4a", 0, 0, 0.25], ["Pb", "8h", 0.163, 0.663, 0], ["Br", "4c", 0, 0, 0], ["Br", "16l", 0.1534, 0.6534, 0.3636]], "relaxed_in": "PBE+D3", "starting_structure": "a measured one from the Crystallography Open Database", "before_relaxation": {"space_group": "I4/mcm", "cell": {"a": 8.41, "c": 14.5}, "sites": [["Rb", "4a", 0, 0, 0.25], ["Pb", "8h", 0.158, 0.658, 0], ["Br", "4c", 0, 0, 0], ["Br", "16l", 0.163, 0.663, 0.365]]}}, "values": {"volume_Å3_per_atom": 32.15, "density_g_per_cm3": 5.81, "formation_energy_eV_per_atom": -1.172, "band_gap_eV": 2.99, "least_direct_gap_eV": 3.14, "magnetic_order": "none"}, "measured": ["Measured at an unlisted temperature: a = 8.410 Å and c = 14.500 Å (Journal of the Chemical Society, page 119, 1937; COD 1010211). Cells that old were often given in kX units, and so may be 0.2% too short. The relaxed volume is 0.3% larger. In the measured cell, the relaxed fractional coordinates put every atom within 0.12 Å of its measured place."], "notes_on_the_results": {"notes": ["Relaxed RbPb₂Br₅: space group I4/mcm, 16 atoms in the primitive cell, 32.15 Å³ per atom, 5.81 g/cm³", "Neighbours: Rb has 10 Br (8 at 3.59 and 2 at 3.62 Å). Pb has 8 Br (2 at 2.95, 2 at 3.16 and 4 at 3.32 Å). Br1 has 4 Pb at 3.16 Å and 2 Rb at 3.62 Å. Br2 has 3 Pb (1 at 2.95 and 2 at 3.32 Å) and 2 Rb at 3.59 Å. The shortest Pb–Pb distance is 3.89 Å.", "Formation energy: −1.172 eV per atom, from bcc Rb (space group Im-3m), fcc Pb (space group Fm-3m) and solid Br₂ (space group Cmce).", "Magnetism: no moments survive from a start with parallel spins.", "Band gap (PBE+D3): 2.99 eV, indirect, from a point near k = (0.56, 0, 0.03) to the zone-boundary point k = (0, 0, 1). The least direct gap is 3.14 eV, at the zone-boundary point k = (0, 0, 1). Spin–orbit coupling, which is left out, may narrow this gap. In our tests on 186 insulators with lead, pooled over methods from PBE and r²SCAN to hybrids and G₀W₀, it took 0.3 eV off the gap in the median, and up to 1.4. Here k is in the reciprocal axes of the conventional cell."]}, "run_times": {"this_calculation": ["PBE+D3 single point, 2 runs (16 atoms): 14 s (75 k-points) and 16 s (16 k-points, spin-polarised) on 4 vCPUs (Intel Xeon).", "PBE+D3 relaxation (16 atoms, 16 k-points, 6 steps): 19 s on 4 vCPUs (Intel Xeon).", "PBE+D3 single point with band energies, 3 runs (16 atoms, 16 k-points): from 15 s (bands at 26 k-points) to 24 s (bands at 38 k-points) on 4 vCPUs (Intel Xeon), summing to 62 s.", "s-dftd3, D3 dispersion energies at several volumes (16 atoms): 1 s on 4 vCPUs (Intel Xeon).", "Together these used 7.5 vCPU-minutes."]}}